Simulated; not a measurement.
{"formula": "InGa7N8", "space_group": "Cm", "property": "electronic permittivity and Born charges", "method": {"name": "HSE06 perturbation theory, with the ions held, on the structure from r²SCAN", "program": "dft", "known_error": "In our tests of HSE06 on 19 crystals without moments, the electronic permittivity was typically 2% from the measured one, and at worst 35% too low."}, "notes": ["Those differ slightly, which adds to the error of any difference between the runs, and can by itself fail a check.", "The indices and the reflectance, at normal incidence, hold well below the gap and above the vibrations, and the polarisability is by Clausius and Mossotti's relation. A single permittivity is a mean over directions, and the single index and the reflectance follow from the mean electronic permittivity. The principal indices are listed lowest first, and the birefringence is their spread.", "Tensors have x along a and y in the plane of a and b, and a Born tensor is that of the atom at its site's listed position, with a row for each direction of the field. An element's sites are numbered in the structure's order.", "The structure's stability wasn't tested in HSE06.", "The remaining notes are on the crystal's structure and ground state.", "The gap in r²SCAN is typically 20 to 30% too narrow, by our tests."], "caution": "Some of these results are doubtful; see the notes after them.", "values": {"electronic_permittivity": 5.34, "refractive_index": 2.31, "principal_refractive_indices": [2.301, 2.301, 2.333], "birefringence": 0.033, "reflectance_below_the_gap": 0.157, "electronic_polarisability_Å3_per_formula_unit": 26.8, "electronic_permittivity_tensor": [[5.44, 0, 0.01], [0, 5.29, 0], [0.01, 0, 5.29]], "born_charges_e": [{"site": "In", "mean": 2.76, "tensor": [[2.87, 0, -0.02], [0, 2.7, 0], [0, 0, 2.71]]}, {"site": "Ga1", "mean": 2.7, "tensor": [[2.77, 0, -0.04], [0, 2.65, 0], [0.07, 0, 2.69]]}, {"site": "Ga2", "mean": 2.74, "tensor": [[2.87, 0, -0.02], [0, 2.65, 0], [-0.02, 0, 2.69]]}, {"site": "Ga3", "mean": 2.73, "tensor": [[2.85, 0, -0.1], [0, 2.67, 0], [0.01, 0, 2.68]]}, {"site": "Ga4", "mean": 2.7, "tensor": [[2.75, -0.01, 0.02], [-0.03, 2.69, -0.02], [0.01, -0.02, 2.66]]}, {"site": "Ga5", "mean": 2.72, "tensor": [[2.81, -0.05, 0.07], [-0.05, 2.68, 0.02], [-0.04, 0.01, 2.67]]}, {"site": "N1", "mean": -2.72, "tensor": [[-2.66, 0, -0.02], [0, -2.74, 0], [0.03, 0, -2.75]]}, {"site": "N2", "mean": -2.73, "tensor": [[-2.82, 0, -0.02], [0, -2.69, 0], [0.01, 0, -2.67]]}, {"site": "N3", "mean": -2.72, "tensor": [[-2.8, 0, -0.03], [0, -2.67, 0], [-0.03, 0, -2.68]]}, {"site": "N4", "mean": -2.72, "tensor": [[-2.85, 0, 0.07], [0, -2.74, 0], [0.07, 0, -2.56]]}, {"site": "N5", "mean": -2.73, "tensor": [[-2.86, -0.07, -0.03], [-0.05, -2.61, 0.07], [-0.04, 0.07, -2.71]]}, {"site": "N6", "mean": -2.72, "tensor": [[-2.81, -0.01, 0.02], [-0.04, -2.67, 0], [0, 0, -2.67]]}]}, "structure": {"cell": {"a": 10.509, "b": 6.455, "c": 7.669, "beta": 133.15}, "sites": [["In", "2a", 0, 0, 0], ["Ga", "2a", 0.0865, 0, 0.6668], ["Ga", "2a", 0.501, 0, 0.0054], ["Ga", "2a", 0.578, 0, 0.6665], ["Ga", "4b", 0.2498, 0.2524, 0.5026], ["Ga", "4b", 0.3363, 0.2496, 0.1729], ["N", "2a", 0.2018, 0, 0.0009], ["N", "2a", 0.2747, 0, 0.6686], ["N", "2a", 0.69, 0, 0.0039], ["N", "2a", 0.7544, 0, 0.6489], ["N", "4b", 0.0246, 0.2636, 0.1807], ["N", "4b", 0.4376, 0.2522, 0.5038]], "relaxed_in": "r²SCAN", "starting_structure": "an ordered model of a disordered alloy, made by putting other elements into a structure from the Materials Project or the Crystallography Open Database and relaxing it with the learned potential PET-OMat"}, "ground_state": {"method": "r²SCAN", "program": "dft", "energy_above_hull_meV_per_atom": 30, "magnetic_order": "none"}, "notes_on_the_results": {"notes": ["The field's k-mesh was a little too coarse. So HSE06's response is corrected by two thirds of the change that r²SCAN shows from that mesh to a converged one, since HSE06's electronic permittivity changed by about that share in our tests. Uncorrected, the mean electronic permittivity is 5.24."]}, "run_times": {"this_property": ["HSE06 single point (16 atoms, 3×3×3 k-mesh): 18 s on 16 vCPUs (AMD EPYC).", "HSE06 DFPT permittivity and Born charges with their ground state (16 atoms, 3×3×3 k-mesh): 9.3 min on 16 vCPUs (AMD EPYC).", "r²SCAN DFPT permittivity and Born charges with their ground state (16 atoms, 3×3×3 k-mesh): 46 s on 16 vCPUs (AMD EPYC).", "r²SCAN DFPT permittivity and Born charges with their ground state (16 atoms, 96 k-points, 336-point k-mesh for the density and further k-points of its own for the field's response): 64 s on 16 vCPUs (AMD EPYC).", "Together these used 3.1 vCPU-hours."]}}